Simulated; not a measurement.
{"series": "Wet etching of Si(OSiH₃)(SiH₃)₂–SiH₃, with 3 further water molecules", "what_changes": "the etchant", "about": "These values are gathered from the members' own records, and the series may have further members that aren't given here. A pair of members is compared in the methods that have both. The methods disagree on it if two put it in opposite orders, each by more than any stated margin, and it's otherwise too close to tell if one is within that margin. Signs are counted likewise. A percentage is null where the mean size is within the margin. Agreement between methods doesn't show that they're right.", "quantities": [{"quantity": "the free-energy barrier at 25 °C, in kJ/mol, as the largest rise from the separate reactants, their complex or an intermediate", "methods_and_checks": ["Each cluster is a free molecule, whose name gives the bond that breaks after a dash, or as atoms 1 and 2 of its SMILES, and one step's rate isn't a film's etch rate. The functionals' values are def2-TZVPD single points by PySCF 2.15.1, in SMD water unless another continuum is named, on B3LYP-D4's structures, which a learned potential proposed, and with B3LYP-D4's vibrations. Any CCSD(T) is Psi4 1.11's DLPNO, with MP2's correction to the basis limit and ωB97M-V's solvation. The separate reactants are the cluster alone, and the etchant with its waters, each at 1 mol/L but for water, which is pure. Every method's barrier is along the path whose top is the lowest found by ωB97M-V, though it may start from a minimum beside that path, and every method's highest free energy is on that same path, which needn't be the lowest by the other methods. These calculations missed their check against measurements. ωB97M-V's barriers are 13 kJ/mol (17%) off on average for molecules in water, and order 49 of 53 clearly different pairs rightly, but its differences are about as far off as the measured ones are large. Against films' etch rates it's 27 kJ/mol (30%) off for Si, Ge and their compounds, and 44 (54%) too low for metals' oxides. It orders only 24 of 35 clear pairs of films rightly, and wrongly makes nitride faster than silica in dilute HF, and Ge slower than Si in H₂O₂.", {"for": ["OH⁻"], "about": "Water's own path also runs in such a bath, so a barrier above water's doesn't mean that this etchant slows the step."}, {"for": ["H₂O₂, as an oxidant", "HO₂⁻, as an oxidant", "peracetic acid, as an oxidant"], "about": "In our oxidations by peroxides, ωB97M-V is on average 14 kJ/mol (about 12% of the barrier) above CCSD(T) at 100 highest saddles whose O–O is over 1.7 Å, by up to 49, but on average level with it at 292 shorter ones. So a barrier with a long O–O is probably too high, and its choice between two mechanisms with unlike O–O lengths is unreliable."}, {"for": ["H₂O₂, as an oxidant", "HO₂⁻, as an oxidant", "peracetic acid, as an oxidant"], "about": "The products' complex is the lowest oxidised form that was found, which may lie further steps beyond the last saddle."}], "members": [{"member": "water", "note": "Associative. Its record lists a doubt.", "ωB97M-V": 107.3, "PBE0-D3(BJ)": 107.4, "r²SCAN-D4": 106.5, "LC-ωPBE-D3(BJ)": 119.9, "ωB97M-V in C-PCM": 122.3}, {"member": "OH⁻", "note": "Associative.", "ωB97M-V": 30.5, "PBE0-D3(BJ)": 36.2, "r²SCAN-D4": 29.4, "LC-ωPBE-D3(BJ)": 41.8, "ωB97M-V in C-PCM": 30.7}, {"member": "HF", "note": "Associative.", "ωB97M-V": 97.0, "PBE0-D3(BJ)": 102.9, "r²SCAN-D4": 96.5, "LC-ωPBE-D3(BJ)": 111.2, "ωB97M-V in C-PCM": 109.3}, {"member": "F⁻", "note": "Associative.", "ωB97M-V": 87.9, "PBE0-D3(BJ)": 101.7, "r²SCAN-D4": 84.8, "LC-ωPBE-D3(BJ)": 108.9, "ωB97M-V in C-PCM": 83.5}, {"member": "HF₂⁻", "note": "Associative.", "ωB97M-V": 84.0, "PBE0-D3(BJ)": 94.4, "r²SCAN-D4": 85.9, "LC-ωPBE-D3(BJ)": 107.5, "ωB97M-V in C-PCM": 82.6}, {"member": "H₂O₂, as an oxidant", "note": "Oxidation in several steps.", "ωB97M-V": 109.9, "PBE0-D3(BJ)": 93.7, "r²SCAN-D4": 72.2, "LC-ωPBE-D3(BJ)": 128.0, "ωB97M-V in C-PCM": 120.8}, {"member": "HO₂⁻, as an oxidant", "note": "Oxidation in several steps.", "ωB97M-V": 34.0, "PBE0-D3(BJ)": 39.8, "r²SCAN-D4": 33.3, "LC-ωPBE-D3(BJ)": 50.2, "ωB97M-V in C-PCM": 33.4}, {"member": "peracetic acid, as an oxidant", "note": "Oxidation in several steps.", "ωB97M-V": 96.4, "PBE0-D3(BJ)": 88.6, "r²SCAN-D4": 62.4, "LC-ωPBE-D3(BJ)": 114.2, "ωB97M-V in C-PCM": 115.3}], "agreement": {"margin": 4.0, "all methods": {"on_each_member's_sign": {"agree": 8, "disagree": 0}, "on_each_pair's_order": {"agree": 17, "disagree": 7, "too_close_to_tell": 4}}, "PBE0-D3(BJ) against ωB97M-V": {"on_each_member's_sign": {"agree": 8, "disagree": 0}, "on_each_pair's_order": {"agree": 18, "disagree": 4, "too_close_to_tell": 6}, "mean_difference": 2.21, "mean_absolute_difference_as_percent_of_the_mean_size": 10.2, "mean_absolute_difference_in_changes_between_members_as_percent_of_their_mean_size": 32.8}, "r²SCAN-D4 against ωB97M-V": {"on_each_member's_sign": {"agree": 8, "disagree": 0}, "on_each_pair's_order": {"agree": 19, "disagree": 5, "too_close_to_tell": 4}, "mean_difference": -9.5, "mean_absolute_difference_as_percent_of_the_mean_size": 12.3, "mean_absolute_difference_in_changes_between_members_as_percent_of_their_mean_size": 46.6}, "LC-ωPBE-D3(BJ) against ωB97M-V": {"on_each_member's_sign": {"agree": 8, "disagree": 0}, "on_each_pair's_order": {"agree": 22, "disagree": 0, "too_close_to_tell": 6}, "mean_difference": 16.8, "mean_absolute_difference_as_percent_of_the_mean_size": 20.8, "mean_absolute_difference_in_changes_between_members_as_percent_of_their_mean_size": 14.5}, "ωB97M-V in C-PCM against ωB97M-V": {"on_each_member's_sign": {"agree": 8, "disagree": 0}, "on_each_pair's_order": {"agree": 24, "disagree": 0, "too_close_to_tell": 4}, "mean_difference": 6.36, "mean_absolute_difference_as_percent_of_the_mean_size": 9.8, "mean_absolute_difference_in_changes_between_members_as_percent_of_their_mean_size": 30.4}}}, {"quantity": "the path's highest free energy above the separate reactants at 25 °C, in kJ/mol", "methods_and_checks": ["Each cluster is a free molecule, whose name gives the bond that breaks after a dash, or as atoms 1 and 2 of its SMILES, and one step's rate isn't a film's etch rate. The functionals' values are def2-TZVPD single points by PySCF 2.15.1, in SMD water unless another continuum is named, on B3LYP-D4's structures, which a learned potential proposed, and with B3LYP-D4's vibrations. Any CCSD(T) is Psi4 1.11's DLPNO, with MP2's correction to the basis limit and ωB97M-V's solvation. The separate reactants are the cluster alone, and the etchant with its waters, each at 1 mol/L but for water, which is pure. Every method's barrier is along the path whose top is the lowest found by ωB97M-V, though it may start from a minimum beside that path, and every method's highest free energy is on that same path, which needn't be the lowest by the other methods. These calculations missed their check against measurements. ωB97M-V's barriers are 13 kJ/mol (17%) off on average for molecules in water, and order 49 of 53 clearly different pairs rightly, but its differences are about as far off as the measured ones are large. Against films' etch rates it's 27 kJ/mol (30%) off for Si, Ge and their compounds, and 44 (54%) too low for metals' oxides. It orders only 24 of 35 clear pairs of films rightly, and wrongly makes nitride faster than silica in dilute HF, and Ge slower than Si in H₂O₂.", {"for": ["OH⁻"], "about": "Water's own path also runs in such a bath, so a barrier above water's doesn't mean that this etchant slows the step."}, {"for": ["H₂O₂, as an oxidant", "HO₂⁻, as an oxidant", "peracetic acid, as an oxidant"], "about": "In our oxidations by peroxides, ωB97M-V is on average 14 kJ/mol (about 12% of the barrier) above CCSD(T) at 100 highest saddles whose O–O is over 1.7 Å, by up to 49, but on average level with it at 292 shorter ones. So a barrier with a long O–O is probably too high, and its choice between two mechanisms with unlike O–O lengths is unreliable."}, {"for": ["H₂O₂, as an oxidant", "HO₂⁻, as an oxidant", "peracetic acid, as an oxidant"], "about": "The products' complex is the lowest oxidised form that was found, which may lie further steps beyond the last saddle."}], "members": [{"member": "water", "ωB97M-V": 107.3, "PBE0-D3(BJ)": 107.4, "r²SCAN-D4": 106.5, "LC-ωPBE-D3(BJ)": 119.9, "ωB97M-V in C-PCM": 122.3}, {"member": "OH⁻", "ωB97M-V": 30.5, "PBE0-D3(BJ)": 36.2, "r²SCAN-D4": 29.4, "LC-ωPBE-D3(BJ)": 41.8, "ωB97M-V in C-PCM": 30.7}, {"member": "HF", "ωB97M-V": 97.0, "PBE0-D3(BJ)": 102.9, "r²SCAN-D4": 96.5, "LC-ωPBE-D3(BJ)": 111.2, "ωB97M-V in C-PCM": 109.3}, {"member": "F⁻", "ωB97M-V": 87.9, "PBE0-D3(BJ)": 101.7, "r²SCAN-D4": 84.8, "LC-ωPBE-D3(BJ)": 108.9, "ωB97M-V in C-PCM": 83.5}, {"member": "HF₂⁻", "ωB97M-V": 84.0, "PBE0-D3(BJ)": 94.4, "r²SCAN-D4": 85.9, "LC-ωPBE-D3(BJ)": 107.5, "ωB97M-V in C-PCM": 82.6}, {"member": "H₂O₂, as an oxidant", "ωB97M-V": 109.9, "PBE0-D3(BJ)": 93.7, "r²SCAN-D4": 72.2, "LC-ωPBE-D3(BJ)": 128.0, "ωB97M-V in C-PCM": 120.8}, {"member": "HO₂⁻, as an oxidant", "ωB97M-V": 34.0, "PBE0-D3(BJ)": 39.8, "r²SCAN-D4": 33.3, "LC-ωPBE-D3(BJ)": 50.2, "ωB97M-V in C-PCM": 33.4}, {"member": "peracetic acid, as an oxidant", "ωB97M-V": 96.4, "PBE0-D3(BJ)": 88.6, "r²SCAN-D4": 62.4, "LC-ωPBE-D3(BJ)": 114.2, "ωB97M-V in C-PCM": 115.3}], "agreement": {"margin": 4.0, "all methods": {"on_each_member's_sign": {"agree": 8, "disagree": 0}, "on_each_pair's_order": {"agree": 17, "disagree": 7, "too_close_to_tell": 4}}, "PBE0-D3(BJ) against ωB97M-V": {"on_each_member's_sign": {"agree": 8, "disagree": 0}, "on_each_pair's_order": {"agree": 18, "disagree": 4, "too_close_to_tell": 6}, "mean_difference": 2.21, "mean_absolute_difference_as_percent_of_the_mean_size": 10.2, "mean_absolute_difference_in_changes_between_members_as_percent_of_their_mean_size": 32.8}, "r²SCAN-D4 against ωB97M-V": {"on_each_member's_sign": {"agree": 8, "disagree": 0}, "on_each_pair's_order": {"agree": 19, "disagree": 5, "too_close_to_tell": 4}, "mean_difference": -9.5, "mean_absolute_difference_as_percent_of_the_mean_size": 12.3, "mean_absolute_difference_in_changes_between_members_as_percent_of_their_mean_size": 46.6}, "LC-ωPBE-D3(BJ) against ωB97M-V": {"on_each_member's_sign": {"agree": 8, "disagree": 0}, "on_each_pair's_order": {"agree": 22, "disagree": 0, "too_close_to_tell": 6}, "mean_difference": 16.8, "mean_absolute_difference_as_percent_of_the_mean_size": 20.8, "mean_absolute_difference_in_changes_between_members_as_percent_of_their_mean_size": 14.5}, "ωB97M-V in C-PCM against ωB97M-V": {"on_each_member's_sign": {"agree": 8, "disagree": 0}, "on_each_pair's_order": {"agree": 24, "disagree": 0, "too_close_to_tell": 4}, "mean_difference": 6.36, "mean_absolute_difference_as_percent_of_the_mean_size": 9.8, "mean_absolute_difference_in_changes_between_members_as_percent_of_their_mean_size": 30.4}}}, {"quantity": "the free energy of the whole reaction with the neutral reagent, between separate molecules with no explicit water at 25 °C, in kJ/mol", "methods_and_checks": ["Each cluster is a free molecule, whose name gives the bond that breaks after a dash, or as atoms 1 and 2 of its SMILES, and one step's rate isn't a film's etch rate. The functionals' values are def2-TZVPD single points by PySCF 2.15.1, in SMD water unless another continuum is named, on B3LYP-D4's structures, which a learned potential proposed, and with B3LYP-D4's vibrations. Any CCSD(T) is Psi4 1.11's DLPNO, with MP2's correction to the basis limit and ωB97M-V's solvation. The separate reactants are the cluster alone, and the etchant with its waters, each at 1 mol/L but for water, which is pure.", "Against eight measured equilibria, ωB97M-V's net reactions are 28 kJ/mol (109%) too favourable for the four in which HF replaces a borate's OH, and 6 (47%) off on average for the rest.", {"for": ["HF"], "about": "Against the NBS tables (Wagman et al., J. Phys. Chem. Ref. Data 11, Suppl. 2, 1982), ωB97M-V in SMD hydrates a lone HF 14 kJ/mol (43%) too weakly, and a water 4 kJ/mol (16%) too strongly, which by itself makes the side with HF too high."}], "members": [{"member": "water", "ωB97M-V": -99.6, "PBE0-D3(BJ)": -76.6, "r²SCAN-D4": -91.5, "LC-ωPBE-D3(BJ)": -84.1, "CCSD(T)": -93.0, "ωB97M-V in C-PCM": -103.8}, {"member": "HF", "ωB97M-V": -131.6, "PBE0-D3(BJ)": -106.4, "r²SCAN-D4": -124.8, "LC-ωPBE-D3(BJ)": -114.4, "CCSD(T)": -124.7, "ωB97M-V in C-PCM": -133.0}, {"member": "H₂O₂, as an oxidant", "ωB97M-V": -517.2, "PBE0-D3(BJ)": -489.6, "r²SCAN-D4": -503.5, "LC-ωPBE-D3(BJ)": -505.7, "CCSD(T)": -525.7, "ωB97M-V in C-PCM": -519.4}, {"member": "peracetic acid, as an oxidant", "ωB97M-V": -520.6, "PBE0-D3(BJ)": -490.6, "r²SCAN-D4": -497.4, "LC-ωPBE-D3(BJ)": -510.1, "CCSD(T)": -526.3, "ωB97M-V in C-PCM": -520.8}], "agreement": {"margin": 4.0, "all methods": {"on_each_member's_sign": {"agree": 4, "disagree": 0}, "on_each_pair's_order": {"agree": 5, "disagree": 1}}, "PBE0-D3(BJ) against ωB97M-V": {"on_each_member's_sign": {"agree": 4, "disagree": 0}, "on_each_pair's_order": {"agree": 5, "disagree": 0, "too_close_to_tell": 1}, "mean_difference": 26.5, "mean_absolute_difference_as_percent_of_the_mean_size": 8.3, "mean_absolute_difference_in_changes_between_members_as_percent_of_their_mean_size": 1.4}, "r²SCAN-D4 against ωB97M-V": {"on_each_member's_sign": {"agree": 4, "disagree": 0}, "on_each_pair's_order": {"agree": 5, "disagree": 0, "too_close_to_tell": 1}, "mean_difference": 13.0, "mean_absolute_difference_as_percent_of_the_mean_size": 4.1, "mean_absolute_difference_in_changes_between_members_as_percent_of_their_mean_size": 3.3}, "LC-ωPBE-D3(BJ) against ωB97M-V": {"on_each_member's_sign": {"agree": 4, "disagree": 0}, "on_each_pair's_order": {"agree": 5, "disagree": 0, "too_close_to_tell": 1}, "mean_difference": 13.7, "mean_absolute_difference_as_percent_of_the_mean_size": 4.3, "mean_absolute_difference_in_changes_between_members_as_percent_of_their_mean_size": 1.5}, "CCSD(T) against ωB97M-V": {"on_each_member's_sign": {"agree": 4, "disagree": 0}, "on_each_pair's_order": {"agree": 5, "disagree": 0, "too_close_to_tell": 1}, "mean_difference": -0.175, "mean_absolute_difference_as_percent_of_the_mean_size": 2.2, "mean_absolute_difference_in_changes_between_members_as_percent_of_their_mean_size": 3.5}, "ωB97M-V in C-PCM against ωB97M-V": {"on_each_member's_sign": {"agree": 4, "disagree": 0}, "on_each_pair's_order": {"agree": 5, "disagree": 0, "too_close_to_tell": 1}, "mean_difference": -2.0, "mean_absolute_difference_as_percent_of_the_mean_size": 0.6, "mean_absolute_difference_in_changes_between_members_as_percent_of_their_mean_size": 0.8}}}]}